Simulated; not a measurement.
{"formula": "Pb3O2(SO4)", "space_group": "P2_1/m", "property": "electric field gradients and quadrupole couplings", "method": {"name": "r²SCAN+rVV10", "program": "dft", "known_error": "In our tests on 74 crystals, 83 quadrupole couplings of various elements lay typically 10% from the measured ones, and within 25% four times in five, though small ones can be far off."}, "notes": ["The gradients are for atoms at rest. Vzz is the tensor's principal value of largest size. A coupling is the size of eQVzz/h, for the isotope's tabulated quadrupole moment Q (Stone, IAEA, INDC(NDS)-0833, 2021). A site's number counts its element's sites in the structure's order.", "Spin–orbit coupling is left out, which can move the gradients at and beside Pb. In our tests it moved some heavy elements' by next to nothing, and Bi's in Bi₂Se₃ by over half.", "We haven't compared a gradient at Pb1, Pb2 and Pb3 with measurement, so the known error doesn't cover it.", "The remaining notes are on the crystal's structure and ground state.", "The gap in r²SCAN+rVV10 is typically 20 to 30% too narrow, by our tests.", "With spin–orbit coupling a gap in r²SCAN+rVV10 is usually too narrow, so it needn't be nearer the real one than the gap without."], "caution": "Some of these results are doubtful; see the notes after them.", "values": {"sites": {"Pb1": {"Vzz_1e21_V_per_m2": -22.9, "asymmetry": 0.07}, "Pb2": {"Vzz_1e21_V_per_m2": 47.5, "asymmetry": 0.95}, "Pb3": {"Vzz_1e21_V_per_m2": 64.4, "asymmetry": 0.9}, "S": {"Vzz_1e21_V_per_m2": -1.29, "asymmetry": 0.44, "isotope": "33S", "quadrupole_coupling_size_MHz": 2.16, "highest_NQR_line_MHz": 1.11}, "O1": {"Vzz_1e21_V_per_m2": 13.0, "asymmetry": 0.18, "Vzz_axis": "towards a neighbouring S", "isotope": "17O", "quadrupole_coupling_size_MHz": 8.04, "highest_NQR_line_MHz": 2.4}, "O2": {"Vzz_1e21_V_per_m2": 13.0, "asymmetry": 0.07, "Vzz_axis": "towards a neighbouring S", "isotope": "17O", "quadrupole_coupling_size_MHz": 8.04, "highest_NQR_line_MHz": 2.41}, "O3": {"Vzz_1e21_V_per_m2": 2.42, "asymmetry": 0.22, "Vzz_axis": "at 12° to its shortest bond (to Pb)", "isotope": "17O", "quadrupole_coupling_size_MHz": 1.5, "highest_NQR_line_MHz": 0.446}, "O4": {"Vzz_1e21_V_per_m2": 13.3, "asymmetry": 0.06, "Vzz_axis": "towards a neighbouring S", "isotope": "17O", "quadrupole_coupling_size_MHz": 8.2, "highest_NQR_line_MHz": 2.46}}}, "structure": {"cell": {"a": 7.12, "b": 5.747, "c": 7.996, "beta": 101.55}, "sites": [["Pb", "2e", 0.0829, 0.25, 0.373], ["Pb", "2e", 0.225, 0.25, 0.8473], ["Pb", "2e", 0.6035, 0.25, 0.4166], ["S", "2e", 0.6993, 0.25, 0.859], ["O", "2e", 0.8216, 0.25, 0.726], ["O", "2e", 0.8241, 0.25, 0.0294], ["O", "4f", 0.1762, 0.0011, 0.6198], ["O", "4f", 0.4267, 0.5412, 0.1653]], "relaxed_in": "r²SCAN+rVV10", "starting_structure": "a measured one from the Crystallography Open Database"}, "ground_state": {"method": "r²SCAN+rVV10", "program": "dft", "energy_above_hull_meV_per_atom": 4, "magnetic_order": "none"}, "notes_on_the_results": {"notes": ["By Löwdin's projections, O1's p orbital along the axis of Vzz holds 1.44 electrons, and the two across it 1.77 each on average; O2's p orbital along the axis of Vzz holds 1.45 electrons, and the two across it 1.78 each on average; O4's p orbital along the axis of Vzz holds 1.44 electrons, and the two across it 1.78 each on average. These counts move charge from anions to cations, so they compare only between sites with like neighbours, and to about 0.03 electron. In our tests such counts followed large changes of a gradient, but not always those of about 10%.", "Where the asymmetry is near 1, Vzz's sign and axis say little."]}, "run_times": {"this_property": ["r²SCAN+rVV10 single point with electric field gradients (20 atoms, 120 k-points): 12 s on 16 vCPUs (AMD EPYC).", "r²SCAN+rVV10 single point (20 atoms, 120 k-points): 17 s on 16 vCPUs (AMD EPYC).", "Together these used 7.7 vCPU-minutes."]}}